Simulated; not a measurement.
{"material": "amorphous Al₆₆Li₃₄ oxide", "family": "silicate glasses and oxynitrides", "design": {"base": "Al", "second": "Li", "second_percent": 34, "third": null, "third_percent": 0, "fourth": null, "fourth_percent": 0, "nitrogen": 0}, "nominal_atomic_percent": {"Al": 30.56, "Li": 15.74, "O": 53.7}, "method": "One cell of this glass, which learned potentials quenched from the melt and DFT then relaxed. One cell's values scatter about the glass's. Springs kept the hot anions from pairing. So fast a quench leaves more disorder than a real glass has, and the composition may really crystallise or unmix. VASP then calculated the cells in r²SCAN+rVV10 at one k-point, without spin. A cell counts as relaxed if no force is over 0.15 eV/Å. A learned potential proposes how the ions follow a strain or a field, and directions in which it slides are pinned. That can leave one cell's modulus a fifth too high. The moduli are Voigt's averages, an upper bound. Neighbours are counted within 1.32 times the cation's usual distance to its three nearest anions, and their means are over the cations. The mean bond length averages each kind of bond's median. The formation energy is from the elements' crystals and molecules, whose runs had their own cutoff and k-meshes, with no correction. The electrons' responses are plain r²SCAN's. The spectrum is of independent electrons on a finer mesh, with the empty bands raised by HSE06's shift. Tauc's line is fitted where α is 30,000 to 200,000 per cm, and no gap is given where it ends well below the cells' lowest transitions. The index is at 633 nm, from ε∞ in a finite field, with that spectrum's dispersion.", "check_against_measurements": {"summary": "Against measurements on dense films and bulk glasses of oxides and oxynitrides, this method's mean error, and its root-mean-square error in a change, were: density 1% low and 5% (45 cases); Young's modulus 18% low and 21% (29 cases); index 1% high and 3% (34 cases); dielectric constant κ 3% low and 37% (76 cases); Tauc gap 13% low and 23% (31 cases, and 1 with no value). Over amorphous materials of all sorts, they were 1% high and 2% for 50 bond lengths, and 1% high and 13% for 53 coordination numbers. No formation energy or thermal conductivity was compared.", "properties": {"density": {"bar": "met", "least_change_taken_as_resolved": "12%"}, "Young's modulus": {"bar": "missed, with an error in a change of 21% (23% among films), against a bar of 11% and 64% for predicting no change", "least_change_taken_as_resolved": "26%"}, "refractive index": {"bar": "missed, with an error in a change of 4.1% among films, against a bar of 3.5% and 19% for predicting no change", "least_change_taken_as_resolved": "7%"}, "dielectric constant κ": {"bar": "missed, with an error in a change of 37% (45% among films), against a bar of 15% and 90% for predicting no change", "least_change_taken_as_resolved": "57%"}, "Tauc gap": {"bar": "missed, with an error in a change of 23%, against a bar of 9% and 39% for predicting no change", "least_change_taken_as_resolved": "26%"}, "mean bond length": {"bar": "missed, with an error in a change of 2.7% among films, against a bar of 2% and 22% for predicting no change", "least_change_taken_as_resolved": "4%"}, "mean coordination number": {"bar": "missed, with an error in a change of 13% (15% among films), against a bar of 10% and 69% for predicting no change", "least_change_taken_as_resolved": "17%"}}}, "atoms_in_the_cell": {"Al": 31, "Li": 15, "O": 54}, "density_g_per_cm3": 2.741, "youngs_modulus_gpa": 122.96, "mean_coordination": 4.152, "mean_bond_length_angstrom": 1.851, "formation_energy_ev_per_atom": -3.022, "static_dielectric_constant": 8.251, "refractive_index": 1.632, "tauc_gap_ev": 5.666, "bulk_modulus_gpa": 95.85, "shear_modulus_gpa": 47.8, "electronic_dielectric_constant": 2.624, "hse06_gap_between_levels_at_gamma_ev": 5.577, "failures": [], "structure_from_the_learned_potential": {"cubic_cell_side_angstrom": 10.295, "positions_angstrom": {"Al": [[5.97, 7.176, 7.854], [4.938, 4.306, 0.302], [5.417, 3.042, 5.155], [0.067, 9.858, 9.909], [4.214, 1.516, 7.624], [2.205, 1.207, 9.626], [2.541, 2.027, 5.052], [7.201, 1.475, 8.676], [6.013, 0.334, 3.754], [4.219, 5.309, 3.128], [4.395, 5.877, 5.896], [8.958, 6.412, 7.003], [6.551, 3.951, 7.886], [7.866, 0.581, 1.288], [3.241, 2.667, 2.006], [0.927, 5.065, 6.135], [2.101, 8.019, 0.943], [3.684, 9.193, 8.211], [4.57, 7.969, 3.079], [7.983, 9.337, 6.44], [1.365, 4.324, 3.627], [7.584, 5.886, 9.941], [8.166, 3.982, 5.032], [0.511, 10.154, 4.765], [0.373, 7.289, 3.592], [1.044, 7.641, 8.347], [2.605, 4.178, 8.171], [9.53, 2.124, 3.255], [5.101, 9.164, 5.643], [7.585, 6.286, 2.87], [9.57, 4.007, 8.738]], "Li": [[1.688, 0.534, 2.197], [1.06, 2.095, 7.317], [8.949, 4.197, 1.62], [0.514, 2.926, 0.985], [0.635, 9.995, 7.298], [5.331, 7.822, 0.313], [0.664, 5.761, 0.562], [5.07, 1.191, 0.167], [7.577, 8.672, 3.59], [8.719, 1.462, 6.352], [6.676, 3.045, 2.465], [8.006, 8.958, 9.271], [3.487, 6.452, 9.288], [2.017, 7.746, 5.778], [9.246, 7.862, 1.488]], "O": [[7.686, 7.632, 6.863], [2.159, 8.718, 7.535], [3.758, 6.735, 4.1], [7.597, 4.651, 3.518], [9.234, 5.031, 5.94], [3.589, 4.654, 9.517], [4.561, 7.853, 8.822], [0.597, 0.935, 8.904], [3.755, 8.073, 1.532], [2.851, 5.369, 6.789], [5.905, 2.027, 3.868], [0.43, 6.691, 6.995], [6.811, 3.521, 6.117], [4.068, 2.269, 5.979], [6.884, 7.375, 9.408], [4.781, 4.59, 4.665], [8.378, 2.135, 1.92], [1.174, 8.598, 4.4], [2.917, 1.696, 3.397], [8.6, 5.518, 8.489], [0.998, 5.845, 4.427], [2.751, 2.401, 8.232], [5.68, 2.334, 8.204], [8.924, 2.439, 4.84], [0.148, 3.548, 2.722], [5.125, 5.4, 1.654], [6.471, 4.502, 9.677], [6.931, 10.035, 2.469], [5.645, 5.465, 7.331], [1.532, 0.854, 5.854], [1.807, 6.988, 9.772], [4.99, 7.567, 6.275], [4.769, 2.76, 1.155], [9.015, 9.707, 0.671], [4.574, 9.521, 3.998], [7.662, 0.096, 7.767], [8.909, 7.367, 3.485], [4.513, 10.142, 6.943], [2.819, 4.325, 2.622], [1.597, 3.542, 5.198], [8.23, 6.094, 1.224], [9.5, 9.912, 5.907], [10.043, 4.2, 0.052], [0.842, 7.234, 1.895], [9.956, 8.603, 8.756], [0.796, 4.08, 7.759], [8.244, 2.88, 8.269], [3.732, 0.382, 9.205], [6.233, 7.389, 3.103], [0.151, 0.659, 3.268], [6.743, 9.737, 5.214], [2.102, 2.034, 0.843], [6.836, 0.894, 10.229], [1.609, 9.664, 0.464]]}}, "structure_relaxed_by_dft": {"cubic_cell_side_angstrom": 10.302, "positions_angstrom": {"Al": [[5.97, 7.175, 7.857], [4.942, 4.307, 0.299], [5.421, 3.048, 5.16], [0.068, 9.873, 9.91], [4.216, 1.523, 7.628], [2.207, 1.22, 9.627], [2.547, 2.026, 5.057], [7.196, 1.473, 8.688], [6.024, 0.337, 3.764], [4.226, 5.313, 3.132], [4.397, 5.886, 5.899], [8.961, 6.409, 7.003], [6.557, 3.956, 7.888], [7.87, 0.582, 1.29], [3.237, 2.673, 2.008], [0.923, 5.068, 6.14], [2.106, 8.031, 0.944], [3.686, 9.204, 8.219], [4.579, 7.981, 3.082], [7.991, 9.343, 6.451], [1.369, 4.327, 3.634], [7.592, 5.875, 9.944], [8.173, 3.984, 5.034], [0.508, 10.164, 4.772], [0.38, 7.292, 3.6], [1.045, 7.644, 8.35], [2.602, 4.184, 8.17], [9.541, 2.129, 3.257], [5.099, 9.174, 5.652], [7.587, 6.288, 2.872], [9.573, 4.0, 8.734]], "Li": [[1.697, 0.532, 2.199], [1.05, 2.101, 7.313], [8.954, 4.21, 1.63], [0.49, 2.908, 0.977], [0.647, 10.005, 7.296], [5.347, 7.831, 0.316], [0.677, 5.757, 0.568], [5.059, 1.177, 0.182], [7.595, 8.673, 3.606], [8.697, 1.481, 6.371], [6.681, 3.052, 2.457], [8.009, 8.951, 9.287], [3.502, 6.459, 9.308], [2.037, 7.73, 5.777], [9.254, 7.874, 1.489]], "O": [[7.692, 7.635, 6.864], [2.164, 8.719, 7.54], [3.77, 6.745, 4.103], [7.599, 4.653, 3.521], [9.248, 5.031, 5.937], [3.595, 4.651, 9.516], [4.575, 7.87, 8.827], [0.599, 0.943, 8.906], [3.759, 8.096, 1.537], [2.847, 5.372, 6.786], [5.916, 2.031, 3.875], [0.427, 6.686, 7.007], [6.821, 3.525, 6.119], [4.07, 2.28, 5.985], [6.894, 7.363, 9.407], [4.787, 4.598, 4.671], [8.392, 2.136, 1.92], [1.162, 8.601, 4.423], [2.92, 1.699, 3.399], [8.588, 5.502, 8.477], [1.005, 5.848, 4.435], [2.75, 2.407, 8.233], [5.686, 2.339, 8.203], [8.935, 2.442, 4.842], [0.153, 3.551, 2.724], [5.118, 5.41, 1.647], [6.474, 4.495, 9.682], [6.95, 10.043, 2.482], [5.644, 5.462, 7.331], [1.536, 0.852, 5.858], [1.81, 6.998, 9.779], [4.992, 7.573, 6.28], [4.768, 2.766, 1.16], [9.019, 9.722, 0.662], [4.586, 9.529, 4.003], [7.651, 0.089, 7.78], [8.92, 7.357, 3.484], [4.505, 10.158, 6.944], [2.825, 4.326, 2.634], [1.596, 3.541, 5.205], [8.232, 6.093, 1.224], [9.501, 9.933, 5.913], [10.037, 4.206, 0.045], [0.855, 7.241, 1.902], [9.966, 8.614, 8.757], [0.795, 4.084, 7.762], [8.25, 2.87, 8.265], [3.734, 0.394, 9.206], [6.241, 7.395, 3.11], [0.149, 0.657, 3.271], [6.745, 9.747, 5.23], [2.102, 2.041, 0.841], [6.833, 0.896, 10.246], [1.611, 9.674, 0.458]]}}, "run_times": ["melt and quench on the learned potential PET-MAD-S 1.6 (with VASP's single points, to correct its pressure), 6 runs (99 to 100 atoms): 3,180 to 6,664 s each on 4 vCPUs (AMD EPYC, Intel Xeon).", "r²SCAN+rVV10 relaxation in VASP, 6 runs (99 to 100 atoms): 237 to 460 s each on 16 vCPUs (AMD EPYC, Intel Xeon).", "r²SCAN response to a field in VASP, 4 runs (99 to 100 atoms): 668 to 732 s each on 16 vCPUs (AMD EPYC, Intel Xeon).", "r²SCAN+rVV10 force constants in VASP, 4 runs (99 to 100 atoms): 411 to 648 s each on 16 vCPUs (AMD EPYC, Intel Xeon).", "r²SCAN+rVV10 elastic constants in VASP, 6 runs (99 to 100 atoms): 568 to 1,520 s each on 16 vCPUs (AMD EPYC).", "HSE06 levels in VASP, 4 runs (99 to 100 atoms): 69 to 131 s each on 16 vCPUs (AMD EPYC, Intel Xeon).", "r²SCAN optical spectrum in VASP, 4 runs (99 to 100 atoms): 365 to 570 s each on 16 vCPUs (AMD EPYC, Intel Xeon)."]}